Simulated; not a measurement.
{"formula": "C3H8AgN5S3", "space_group": "C2/c", "property": "orbital make-up of the electronic states", "method": {"name": "r²SCAN+rVV10, with Löwdin's projections of the states", "program": "our DFT code", "known_error": "In our tests on 61 crystals, our DFT code and VASP agreed within 0.05 eV on a centre and 1 point on a share nine times in ten, but another choice of orbitals often changes a share by 10 to 60% of itself, and typically moves a centre by 0.1 eV, or by 0.3 for an early metal's d and 0.7 for a metal's p."}, "notes": ["Our DFT code projects the states on free atoms' orbitals, made orthogonal by Löwdin's method, and our own script averages over energy, so counts and shares are approximate.", "A shell's centre is the mean energy of the middle 80% of its filled states, over all its element's atoms, and its marks are the means around their 10% and 90% points. Its count includes its share of the bonds, so a formally empty shell has one too.", "Energies are from the valence-band top, and states are counted down to −12 eV. A shell may have gaps between its marks, so its centre is a mean and needn't be a level. Weight in a distant band can pull a mark far out, and the centre too.", "The shares of the highest filled and the lowest empty state are means over any states that are degenerate with them. Those within 0.3 eV can differ, since a flatter band nearby can outweigh that state.", "The rest of the states lies in shells that aren't named, such as most elements' outer s, or in no orbital, as between the atoms. Most metals' empty p shells aren't projected on, so their neighbours' counts and shares take in part of that weight.", "The remaining notes are on the crystal's structure and ground state.", "r²SCAN+rVV10 puts Cu's and Ag's filled d levels too high, so such a compound's gap is typically 0.6 to 1.1 eV too narrow, and can close."], "caution": "Some of these results are doubtful; see the notes after them.", "structure": {"cell": {"a": 10.991, "b": 13.779, "c": 13.405, "beta": 111.77}, "sites": [["Ag", "8f", 0.0151, 0.0405, 0.1065], ["C", "8f", 0.0025, 0.2105, 0.6242], ["C", "8f", 0.0377, 0.2867, 0.1447], ["C", "8f", 0.1937, 0.4962, 0.4849], ["N", "8f", 0.0386, 0.3029, 0.6327], ["N", "8f", 0.0918, 0.2755, 0.3978], ["N", "8f", 0.0862, 0.3754, 0.1718], ["N", "8f", 0.1173, 0.1881, 0.8822], ["N", "8f", 0.132, 0.4764, 0.8977], ["H", "8f", 0.0243, 0.358, 0.8689], ["H", "8f", 0.0261, 0.434, 0.1598], ["H", "8f", 0.1295, 0.3207, 0.6369], ["H", "8f", 0.1289, 0.2075, 0.4123], ["H", "8f", 0.1419, 0.1173, 0.8818], ["H", "8f", 0.1525, 0.3293, 0.3936], ["H", "8f", 0.1807, 0.239, 0.8747], ["H", "8f", 0.1836, 0.3839, 0.2125], ["S", "8f", 0.1132, 0.1222, 0.6215], ["S", "8f", 0.1431, 0.1903, 0.1641], ["S", "8f", 0.2228, 0.0448, 0.3935]], "relaxed_in": "r²SCAN+rVV10", "starting_structure": "a measured one from the Crystallography Open Database"}, "values": {"filled_shells": {"Ag 4d": {"electrons_per_atom": 9.9, "centre_eV": -2.65, "lower_mark_eV": -3.8, "upper_mark_eV": -0.8}, "C 2p": {"electrons_per_atom": 2.0, "centre_eV": -5.57, "lower_mark_eV": -9.4, "upper_mark_eV": -3.7}, "N 2p": {"electrons_per_atom": 4.0, "centre_eV": -5.6, "lower_mark_eV": -9.9, "upper_mark_eV": -1.4}, "H 1s": {"electrons_per_atom": 0.5, "centre_eV": -8.41, "lower_mark_eV": -10.9, "upper_mark_eV": -5.5}, "S 3p": {"electrons_per_atom": 4.4, "centre_eV": -2.23, "lower_mark_eV": -5.9, "upper_mark_eV": -0.3}}, "shares_within_0.3_eV_of_the_valence_band_top_percent": {"S 3p": 65, "Ag 4d": 20, "N 2p": 11, "C 2p": 1, "H 1s": 1, "the rest": 3}, "shares_within_0.3_eV_of_the_conduction_band_bottom_percent": {"C 2p": 36, "N 2p": 25, "S 3p": 9, "H 1s": 3, "the rest": 28}, "shares_of_the_highest_filled_state_percent": {"S 3p": 65, "Ag 4d": 23, "N 2p": 6, "C 2p": 1, "the rest": 5}, "shares_of_the_lowest_empty_state_percent": {"C 2p": 32, "N 2p": 22, "S 3p": 7, "H 1s": 6, "Ag 4d": 1, "the rest": 33}}, "ground_state": {"method": "r²SCAN+rVV10", "program": "our DFT code", "energy_above_hull_meV_per_atom": 57, "magnetic_order": "none"}, "notes_on_the_results": {"notes": ["What a shell has below the lowest energy that is counted, as in the 2s bands of N, O and F, is left out, so its count can be short. That limit may run through a band here, so the marks and centres of H 1s may depend on it."]}, "run_times": {"this_property": ["Our DFT code, r²SCAN+rVV10 single point with density of states (80 atoms, 3×3×3 k-mesh, 245-point k-mesh for the density of states): 5.0 min on 16 vCPUs (Intel Xeon)."]}}